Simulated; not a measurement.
{"formula": "HfNbSi", "space_group": "Pnma", "property": "relaxed structure and formation energy", "method": {"name": "r²SCAN", "program": "dft", "known_error": "On alloys and other crystals with few anions or none in our tests, it missed measured formation enthalpies by 0.05 eV per atom and volumes by 1.5% on average. Its competing phases and elements may have used any of our builds. Put on one zero, their energies agreed within 0.13 meV per atom in nine of ten, but about one magnetic run in fifty ended in another state."}, "notes": ["A learned potential took the relaxation's first steps, and DFT finished it. No distortion of lower symmetry was looked for, except any that an order of spins or orbitals brings, so the crystal may be unstable against one.", "The values with spin–orbit coupling rest on a further run, with no atom moved. All the others leave it out.", "The hull is built from a list of measured and predicted phases of these elements, in the same method. Most of those were relaxed by a learned potential and then loosely by DFT, which in a few left the potential's cell as it was.", "In our tests the cohesive energies of 22 transition metals missed by 0.4 eV per atom on average, and a compound carries its elements' errors in proportion.", "The states at the Fermi level are averaged over about 0.1 eV.", "The formation energy is relative to hcp Hf, bcc Nb and diamond Si."], "values": {"formation_energy_eV_per_atom": -0.77, "energy_above_hull_meV_per_atom": 0, "cohesive_energy_eV_per_atom": 6.59, "band_gap_eV": 0.0, "states_at_fermi_level_per_eV_per_atom": 0.51, "unenhanced_sommerfeld_coefficient_mJ_per_K2_per_mol_of_atoms": 1.21, "density_g_per_cm3": 9.4, "volume_Å3_per_atom": 17.64, "magnetic_order": "none", "formation_energy_with_spin_orbit_eV_per_atom": -0.771, "band_gap_with_spin_orbit_eV": 0.0, "states_at_fermi_level_with_spin_orbit_per_eV_per_atom": 0.52, "dimensions_of_bonding": 3, "is_polar": false, "nearest_neighbours_Å": {"Nb–Si": 2.6, "Hf–Si": 2.75}, "neighbours": {"Hf": "5 Si (2 at 2.75, 2 at 2.82 and 1 at 2.95 Å), 6 Nb at 3.02 to 3.45 Å and 4 Hf (2 at 3.39 and 2 at 3.61 Å)", "Nb": "4 Si (2 at 2.60, 1 at 2.67 and 1 at 2.74 Å), 2 Nb at 2.76 Å and 6 Hf at 3.02 to 3.45 Å", "Si": "4 Nb (2 at 2.60, 1 at 2.67 and 1 at 2.74 Å) and 5 Hf (2 at 2.75, 2 at 2.82 and 1 at 2.95 Å)"}, "shortest_distances_of_other_pairs_Å": {"Si–Si": 3.61}, "lowest_mixture_of_other_formulas": [{"formula": "Hf2Si", "space_group": "I4/mcm", "share_of_atoms": 0.5, "formation_energy_eV_per_atom": -0.789, "structure_is_from": "the Materials Project"}, {"formula": "Nb5Si3", "space_group": "I4/mcm", "share_of_atoms": 0.444, "formation_energy_eV_per_atom": -0.738, "structure_is_from": "the Materials Project"}, {"formula": "Nb", "share_of_atoms": 0.056}], "energy_above_that_mixture_meV_per_atom": -47}, "structure": {"cell": {"a": 6.965, "b": 3.606, "c": 8.429}, "sites": [["Hf", "4c", 0.0455, 0.25, 0.1658], ["Nb", "4c", 0.1317, 0.25, 0.5592], ["Si", "4c", 0.2513, 0.25, 0.8598]], "relaxed_in": "r²SCAN", "before_relaxation": {"source": "a calculated one from the Open Quantum Materials Database", "space_group": "Pnma", "cell": {"a": 6.979, "b": 3.615, "c": 8.442}, "sites": [["Hf", "4c", 0.0461, 0.25, 0.1658], ["Nb", "4c", 0.132, 0.25, 0.5593], ["Si", "4c", 0.2505, 0.25, 0.8598]]}}, "notes_on_the_results": {"notes": ["Another structure of this formula, one built by analogy with a form of HfVSi, in space group P4/nmm, lies 31 meV per atom above the crystal.", "The relaxed crystal is itself among the listed phases, one from OQMD.", "No lower state came from starting with parallel or opposed spins."]}, "run_times": {"relaxation_and_ground_state": ["The learned potential PET-MAD, first guess at the structure, which DFT may not use (12 atoms): 12 s on 4 vCPUs (Intel Xeon).", "r²SCAN single point, 10 runs (12 atoms): from 11 s (168 k-points, light settings) to 40 s (168 k-points, spin-polarised, light settings) on 4 vCPUs (AMD EPYC), summing to 3.9 min.", "r²SCAN single point, 3 runs (spin-polarised, light settings): from 7 s (12 atoms, 168 k-points) to 23 s (24 atoms, 96 k-points) on 16 vCPUs (AMD EPYC), summing to 49 s.", "r²SCAN relaxation (12 atoms, 192 k-points, 6 steps): 9 s on 16 vCPUs (AMD EPYC).", "r²SCAN single point with band energies (12 atoms, 216 k-points, bands at 210 k-points): 14 s on 16 vCPUs (AMD EPYC).", "r²SCAN single point with density of states (12 atoms, 108 k-points, 864-point k-mesh for the density of states): 16 s on 16 vCPUs (AMD EPYC).", "r²SCAN+SOC single point with density of states (12 atoms, 108 k-points, 864-point k-mesh for the density of states): 50 s on 16 vCPUs (AMD EPYC).", "Together these used 53 vCPU-minutes."]}}